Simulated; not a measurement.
{"formula": "Y3Pt7Si4", "space_group": "C2/m", "property": "relaxed structure and formation energy", "method": {"name": "r²SCAN", "program": "our DFT code", "known_error": "On alloys and other crystals with few anions or none in our tests, it missed measured formation enthalpies by 0.05 eV per atom and volumes by 1.5% on average. Its competing phases and elements may have used any of our builds. Put on one zero, their energies agreed within 0.13 meV per atom in nine of ten, but about one magnetic run in fifty ended in another state."}, "notes": ["A learned potential took the relaxation's first steps, and DFT finished it. No distortion of lower symmetry was looked for, except any that an order of spins or orbitals brings, so the crystal may be unstable against one.", "The values with spin–orbit coupling rest on a further run, with no atom moved. All the others leave it out. In our tests on six compounds, our DFT code and VASP differed by 0.01 eV per atom on average in the coupling's effect on the formation energy.", "The hull is built from a list of measured and predicted phases of these elements, in the same method. Most of those were relaxed by a learned potential and then loosely by DFT, which in a few left the potential's cell as it was.", "In our tests the cohesive energies of 22 transition metals missed by 0.4 eV per atom on average, and a compound carries its elements' errors in proportion.", "The states at the Fermi level are averaged over about 0.1 eV.", "A label such as Y1 counts that element's sites, in the structure's order.", "The formation energy is relative to hcp Y (ferromagnetic in r²SCAN, unlike the real metal; the moments lower that metal by about 40 meV per Y atom), fcc Pt and diamond Si.", "Our list of phases has no other structure of this formula, so none was compared."], "structure": {"cell": {"a": 15.415, "b": 4.015, "c": 9.403, "beta": 125.14}, "sites": [["Y", "2a", 0, 0, 0], ["Y", "4i", 0.3285, 0, 0.3314], ["Pt", "2c", 0, 0, 0.5], ["Pt", "4i", 0.1693, 0, 0.4179], ["Pt", "4i", 0.3044, 0, 0.9557], ["Pt", "4i", 0.4921, 0, 0.7348], ["Si", "4i", 0.1108, 0, 0.8251], ["Si", "4i", 0.3315, 0, 0.7271]], "relaxed_in": "r²SCAN", "before_relaxation": {"source": "a calculated one from the Alexandria database", "space_group": "C2/m", "cell": {"a": 15.486, "b": 4.038, "c": 9.433, "beta": 124.95}, "sites": [["Y", "2a", 0, 0, 0], ["Y", "4i", 0.3278, 0, 0.3303], ["Pt", "2c", 0, 0, 0.5], ["Pt", "4i", 0.1687, 0, 0.4185], ["Pt", "4i", 0.305, 0, 0.957], ["Pt", "4i", 0.492, 0, 0.7334], ["Si", "4i", 0.111, 0, 0.8251], ["Si", "4i", 0.3317, 0, 0.7275]]}}, "values": {"formation_energy_eV_per_atom": -1.175, "energy_above_hull_meV_per_atom": 14, "cohesive_energy_eV_per_atom": 6.23, "band_gap_eV": 0.0, "states_at_fermi_level_per_eV_per_atom": 0.33, "unenhanced_sommerfeld_coefficient_mJ_per_K2_per_mol_of_atoms": 0.77, "density_g_per_cm3": 12.17, "volume_Å3_per_atom": 17.0, "magnetic_order": "none", "formation_energy_with_spin_orbit_eV_per_atom": -1.153, "band_gap_with_spin_orbit_eV": 0.0, "states_at_fermi_level_with_spin_orbit_per_eV_per_atom": 0.34, "dimensions_of_bonding": 3, "is_polar": false, "nearest_neighbours_Å": {"Pt–Si": 2.41, "Y–Si": 2.94}, "neighbours": {"Y1": "6 Si (2 at 2.98 and 4 at 3.11 Å) and 10 Pt (4 at 3.15, 2 at 3.23 and 4 at 3.44 Å)", "Y2": "4 Si (2 at 2.94 and 2 at 2.98 Å) and 10 Pt at 2.95 to 3.33 Å", "Pt1": "2 Si at 2.50 Å (180° apart), 4 Y at 2.95 Å and 6 Pt (4 at 3.04 and 2 at 3.12 Å)", "Pt2": "3 Si (2 at 2.42 and 1 at 2.52 Å), 5 Pt (4 at 2.86 and 1 at 3.12 Å) and 4 Y (1 at 3.00, 2 at 3.08 and 1 at 3.23 Å)", "Pt3": "4 Si (1 at 2.41, 1 at 2.49 and 2 at 2.62 Å), 3 Pt (1 at 2.79 and 2 at 3.02 Å) and 5 Y (2 at 3.02, 1 at 3.33 and 2 at 3.44 Å)", "Pt4": "3 Si (1 at 2.43 and 2 at 2.51 Å), 5 Pt (1 at 2.79, 2 at 2.86 and 2 at 3.04 Å) and 4 Y (1 at 3.12, 2 at 3.15 and 1 at 3.17 Å)", "Si1": "6 Pt at 2.49 to 2.62 Å and 3 Y (2 at 2.94 and 1 at 2.98 Å)", "Si2": "5 Pt at 2.41 to 2.52 Å and 4 Y (2 at 2.98 and 2 at 3.11 Å) [1 more Y at 3.69 Å]"}, "lowest_mixture_of_other_formulas": [{"formula": "YPt2Si", "space_group": "Pnma", "share_of_atoms": 0.571, "formation_energy_eV_per_atom": -1.244, "structure_is_from": "the Materials Project"}, {"formula": "Y2Pt7Si4", "space_group": "Pnma", "share_of_atoms": 0.309, "formation_energy_eV_per_atom": -1.094, "structure_is_by_analogy": true}, {"formula": "YPt2Si2", "space_group": "P4/nmm", "share_of_atoms": 0.119, "formation_energy_eV_per_atom": -1.167, "structure_is_from": "the Materials Project"}], "energy_above_that_mixture_meV_per_atom": 14}, "notes_on_the_results": {"notes": ["The relaxed crystal is itself among the listed phases, one from Alexandria.", "No lower state came from starting with parallel spins."]}, "run_times": {"relaxation_and_ground_state": ["The learned potential PET-MAD, first guess at the structure, which DFT may not use (14 atoms): 16 s on 4 vCPUs (AMD EPYC).", "Our DFT code, r²SCAN single point, 2 runs (14 atoms): 16 s (40 k-points, spin-polarised) and 16 s (135 k-points, light settings) on 4 vCPUs (AMD EPYC).", "Our DFT code, r²SCAN single point, 3 runs (14 atoms): from 6 s (135 k-points, spin-polarised, light settings) to 21 s (384 k-points) on 16 vCPUs (AMD EPYC), summing to 39 s.", "Our DFT code, r²SCAN relaxation (14 atoms, 160 k-points, 5 steps): 15 s on 16 vCPUs (AMD EPYC).", "Our DFT code, r²SCAN single point with band energies (14 atoms, 225 k-points, bands at 264 k-points): 18 s on 16 vCPUs (AMD EPYC).", "Our DFT code, r²SCAN single point with density of states (14 atoms, 81 k-points, 648-point k-mesh for the density of states): 14 s on 16 vCPUs (AMD EPYC).", "Our DFT code, r²SCAN+SOC single point with density of states (14 atoms, 81 k-points, 648-point k-mesh for the density of states): 48 s on 16 vCPUs (AMD EPYC).", "Together these used 39 vCPU-minutes."]}}